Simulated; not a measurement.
{"formula": "MgZn4S5", "space_group": "P3m1", "property": "point defect", "of": {"defect": "Zn vacancy", "site": ["Zn", "1b", "1/3", "2/3", 0.7007]}, "method": {"name": "r²SCAN supercell at one k-point, searched from several starting structures in PBEsol, corrected for its size, and set against HSE06's band edges", "program": "VASP 6.6.1, with our DFT code for the band edges and the permittivity, and pydefect 0.10.1 for the correction", "known_error": "This sort of defect wasn't checked systematically, but donors' levels deeper than 0.1 eV were 0.4 eV from measured ones on average, and anion vacancies' 0.6 eV, and localised holes were up to 0.8 eV too deep; formation energies were 0.5 eV off for Schottky and Frenkel pairs, nearly all in halides, and a like calculation of neutral oxygen vacancies was 0.8 eV off."}, "notes": ["At a charge of 0 or above, the vacancy's holes can bond the anions around it in many ways. So further starting structures brought those anions together, or moved one towards the empty site. The most promising new structures, if any, were also relaxed in r²SCAN, and count where it finds them clearly lower. A still lower one isn't ruled out.", "The remaining notes are on the crystal's structure and ground state.", "The gap in r²SCAN is typically 20 to 30% too narrow, by our tests."], "caution": "Some of these results are doubtful; see the notes after them.", "values": {"host_band_gap_eV": 3.45, "stable_charges": null, "transition_levels": [{"charges": "0/-1", "above_valence_band_eV": null, "below_conduction_band_eV": null}, {"charges": "-1/-2", "above_valence_band_eV": 1.43, "below_conduction_band_eV": 2.02, "kind": "hole localised at the defect"}], "formation_energy_with_fermi_level_at_valence_band_top_eV": {"+2": 1.29, "0": null, "-1": 3.21, "-2": 4.64}, "formation_energy_with_fermi_level_in_mid_gap_eV": 1.19, "growth_for_these_energies": {"favours_the_defect": "most", "chemical_potentials_from_elements_at_0_K_eV": {"Zn": -1.96}, "in_equilibrium_with": ["the phases into which the crystal would decompose, in its place", "elemental S", "solid ZnS from the Materials Project"]}, "opposite_growth": {"chemical_potentials_from_elements_at_0_K_eV": {"Zn": 0.0}, "in_equilibrium_with": ["the phases into which the crystal would decompose, in its place", "elemental Zn"], "adds_to_formation_energy_eV": 1.96}, "unpaired_electrons": {"-1": 1, "-2": 0}, "capture_of_a_carrier": {"charge_before": -1, "captures": "electron", "zero_phonon_line_eV": 2.02, "relaxation_energy_eV": 0.41, "mean_phonon_energy_meV": 29, "huang_rhys_factor": 14.0, "classical_barrier_to_nonradiative_capture_eV": 1.6, "emission_peak_if_radiative_eV": 1.62, "emission_width_at_300_K_eV": 0.36}}, "structure": {"cell": {"a": 3.844, "c": 31.549}, "sites": [["Mg", "1a", 0, 0, 0], ["Mg", "1a", 0, 0, 0.2048], ["Zn", "1a", 0, 0, 0.4055], ["Zn", "1a", 0, 0, 0.6023], ["Zn", "1a", 0, 0, 0.7991], ["Zn", "1b", "1/3", "2/3", 0.1022], ["Zn", "1b", "1/3", "2/3", 0.3071], ["Zn", "1b", "1/3", "2/3", 0.5039], ["Zn", "1b", "1/3", "2/3", 0.7007], ["Zn", "1b", "1/3", "2/3", 0.8974], ["S", "1a", 0, 0, 0.1269], ["S", "1a", 0, 0, 0.3313], ["S", "1a", 0, 0, 0.5281], ["S", "1a", 0, 0, 0.725], ["S", "1a", 0, 0, 0.9221], ["S", "1b", "1/3", "2/3", 0.0283], ["S", "1b", "1/3", "2/3", 0.2331], ["S", "1b", "1/3", "2/3", 0.4297], ["S", "1b", "1/3", "2/3", 0.6266], ["S", "1b", "1/3", "2/3", 0.8233]], "relaxed_in": "r²SCAN", "starting_structure": "a calculated one from the Alexandria database"}, "ground_state": {"method": "r²SCAN", "program": "our DFT code", "energy_above_hull_meV_per_atom": 18, "magnetic_order": "none"}, "notes_on_the_results": {"notes": ["Charges from +2 to −2 were calculated, in a supercell of 180 atoms whose images lie 11.5 Å apart. There, at one mean-value k-point, away from Γ, VASP relaxed 32 defect structures with PBEsol, and then, with r²SCAN, the best at each charge that the defect held. A relaxation stops, often at its first step in the second functional, once it is predicted to gain under 4 meV more in the first or 8 meV in the second, and that gain is counted. One that runs out of steps may have up to 50 meV left. The size correction (after Kumagai and Oba) uses a static permittivity of 8.0 to 8.2 by axis. Of three sites it is on the one that is lowest at a charge of −2, by 0.01 and 0.15 eV in PBEsol. Its other charges were started only there, and on another site its levels may differ. Of the eight sites that Zn has, only three were calculated.", "Aligned by the mean electrostatic potential, HSE06's valence-band top lies 0.46 eV below r²SCAN's, and its conduction-band bottom 0.18 eV above r²SCAN's, whose gap is 2.81 eV with the supercell's settings. Unless it is said below, a deep level stays put while those edges move, so its depth changes by that edge's shift.", "The level (0/−1) isn't given: a further hole may well be held like the one before it, but this method can't show how deeply. At the level (−1/−2) the hole is localised on a single S (one with 3 Zn neighbours). Its energy is taken from the orbital that it empties, in the distorted cell with that orbital filled, since r²SCAN would spread it out, and moves with the valence-band top from r²SCAN to HSE06.", "At a charge of −2, its 4 nearest S (at first 2.35 Å away) move about 0.05 Å inwards. At a charge of +2, one S atom nearby moves 2.1 Å, into the empty site, and then has 2 S at 2.09 Å. At a charge of −1 the defect has the localised hole. 57% of its orbital is on one S, with 13% in all on two more S nearby. The first S's 3 bonds to Zn, of 2.26 Å, lengthen by 0.08 Å. The S moves 0.25 Å relative to those neighbours.", "These energies put the crystal 18 meV per atom above its competing phases of other formulas, which is within the functional's error, so it is taken as level with them, which narrows the chemical potentials' range or fixes them.", "At a charge of −1 the defect can capture an electron from the conduction-band bottom, which frees 2.02 eV. The atoms then move, by 3.7 amu^½ Å in mass-weighted distance, and give 0.41 eV to phonons, so the emission peaks at 1.62 eV. Of that relaxation, 0.04 eV is the correction for the cell's size, mostly for the ions' polarisation beyond it. The motion and its forces are only those within the cell. By the forces that set off that motion, the phonons' mean energy is 29 meV, and so the Huang–Rhys factor is 14. That makes the band 0.26 eV wide at half its height in the cold, and 0.36 eV at 300 K. The two states' parabolas cross 1.6 eV up, which is the classical barrier to capture without light. Any error in HSE06's gap passes into these energies. Stiff modes rule the phonons' mean energy, so the Huang–Rhys factor is a lower bound. In our tests in GaN, this method's emission peaks were 0.15 to 0.9 eV too low.", "These further numbers aren't settled. A state at a charge of 0 isn't counted, since this method can't put a further, loosely held hole on the same footing as the trapped first one. If it is counted, then by r²SCAN's own states, at +2, +1, 0, −1 and −2, without the trapped one, (+2/0) lies 0.67 eV above the valence-band top, and (0/−1) lies 0.72 eV above the valence-band top.", "Whether a charge more positive than 0 is stable isn't known, since that turns on an energy that this method can't give.", "These numbers aren't settled, and are only for information. The charges that came out stable are +2, −1 and −2. With the Fermi level at the valence-band top, the formation energy came out at 2.75 eV at a charge of +1 and 2.96 eV or less at 0. A bound isn't a run's energy, but that of the next charge with a weakly bound carrier added. Counted from the valence-band top, the runs put the level (+2/−1) at 0.64 eV.", "With the Fermi level less than 1.13 eV below the conduction-band bottom its energy is below zero, so it would form until it had pushed the Fermi level back.", "Only the nearest neighbours are listed, so longer bonds may be left out. HSE06 often makes so wide a gap too narrow, by a few tenths of an eV or, in the widest, by over 2 eV, so levels may lie further from one edge or both than is given, and one just inside the true gap may be missed. The edges' error also passes into the formation energies of charged states, and of those with a shallow or localised carrier."]}, "run_times": {"this_property": ["Our DFT code, r²SCAN single point (20 atoms, 36 k-points): 17 s on 4 vCPUs (AMD EPYC).", "Our DFT code, HSE06 single point (20 atoms, 36 k-points): 94 s on 16 vCPUs (AMD EPYC).", "Our DFT code, r²SCAN single point with band energies (20 atoms, 64 k-points, bands at 4 k-points): 37 s on 4 vCPUs (AMD EPYC).", "Our DFT code, r²SCAN DFPT Γ-point phonons, permittivity and Born charges with their ground state (20 atoms, 49 k-points, further k-points of its own for the field's response): 2.1 min on 16 vCPUs (AMD EPYC).", "pydefect, finite-size charge corrections, 37 runs: 2 to 8 s each on 4 vCPUs, summing to 2.5 min.", "Its runs, timed or not, include those on the perfect crystal, and any on an element, but not those behind its hull of competing phases."]}}